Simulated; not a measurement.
{"material": "Co in Ti", "family": "solutes and basal stacking faults in ruthenium and titanium", "design": {"metal": "Ti", "solute": "Co"}, "method": "The DFT code. r²SCAN with PAW at 420 eV and Gaussian smearing of 0.2 eV, extrapolated to none. Periodic stacks of six basal layers of four atoms, with and without the intrinsic fault I₂, have their atoms relaxed in a fixed cell, on a mesh of 17×17×6 k-points in Ru and 15×15×6 in Ti. A solute's volume comes from the stress in a crystal of 96 atoms, which the learned potential PET-OMat (for Ru) or PET-MAD (for Ti) relaxes first. V, Cr, Mn, Fe and Co are given a starting spin. If that potential finds that a rattle lowers any stack with the solute, all four start from its rattled minima, on a coarser mesh.", "check_against_measurements": {"summary": "No measured slope was found for any hcp metal, so the checks are on others. Five solutes' slopes in Cu and Ag were off by 60% of their size, and the ratio between two pure fcc metals' faults by about 30%. A sixth slope, of Mg in Al (Kritzinger 1967), whose measured change is within its own error, was missed by 36 mJ/m² for each at.%. The one hcp metal with a measured fault, Co, came out with the wrong sign (−75 mJ/m², against 27, Korner 1983), and so isn't offered.", "properties": {"slope of the stacking-fault energy": {"bar": "unchecked", "least_change_taken_as_resolved": "20 mJ/m² per at.%"}}}, "no_result": "In the learned potential PET-MAD, two layers of a stack slide 0.9 Å over each other, so it no longer has the stacking that was meant.", "run_times": ["r²SCAN lattice constants in the DFT code (2 atoms): 86 s on 16 vCPUs (Intel Xeon).", "r²SCAN equation of state in the DFT code (2 atoms): 23 s on 16 vCPUs (Intel Xeon).", "vibrations with the learned potential PET-MAD (96 atoms): 45 s on 16 vCPUs (AMD EPYC).", "search for sites, and vibrations, with the learned potential PET-MAD (96 atoms): 103 s on 16 vCPUs (Intel Xeon).", "r²SCAN relaxation, 2 runs (24 to 96 atoms): 23 to 31 s each on 16 vCPUs (AMD EPYC).", "r²SCAN relaxation, 2 runs (24 to 96 atoms): 325 to 2,131 s each on 60 vCPUs (AMD EPYC).", "search for states of lower symmetry with the learned potential PET-MAD (24 atoms): 44 s on 16 vCPUs (Intel Xeon)."]}